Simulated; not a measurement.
{"formula": "Ta2Au", "space_group": "Fmmm", "property": "plasma frequency and Fermi velocity", "method": {"name": "r²SCAN", "program": "The DFT code and BoltzTraP2 26.3.1", "known_error": "In our tests on 28 metals, its plasma frequencies missed the measured ones by 13% in the median and were mostly too high, most of all in the magnets Fe and FeSn, at 1.7 and 2.6 times the measured."}, "notes": ["BoltzTraP2 interpolated the bands from 1734 irreducible k-points. The sums over the Fermi surface are at 300 K, without spin–orbit coupling. The plasma frequency is Drude's, unscreened. All electrons are taken to have one mean free path λ, which isn't calculated. Correlations that make electrons heavier are left out."], "structure": {"cell": {"a": 3.657, "b": 4.302, "c": 13.393}, "sites": [["Ta", "8i", 0, 0, 0.3333], ["Au", "4a", 0, 0, 0]], "relaxed_in": "r²SCAN", "starting_structure": "a calculated one from the Open Quantum Materials Database"}, "values": {"plasma_frequency_eV": 5.81, "rms_fermi_velocity_1e5_m_per_s": 6.41, "resistivity_times_mean_free_path_1e-16_ohm_m2": 9.87, "lowest_plasma_frequency_eV": 4.63, "highest_plasma_frequency_eV": 6.4, "resistivity_times_mean_free_path_along_best_axis_1e-16_ohm_m2": 8.09, "resistivity_times_mean_free_path_along_worst_axis_1e-16_ohm_m2": 17.4}, "ground_state": {"method": "r²SCAN", "program": "dft", "energy_above_hull_meV_per_atom": 32, "magnetic_order": "none"}, "notes_on_the_results": {"notes": ["The plasma frequency is 6.40 eV along b, 6.25 along a and 4.63 along c, with a root mean square of 5.81. On their own k-mesh, these sums have 0.55 states per eV and atom at the Fermi level.", "The resistivity times λ is 8.09 × 10⁻¹⁶ Ω m² along a, 8.14 along b and 17.4 along c, with a harmonic mean of 9.87."]}, "run_times": {"this_property": ["r²SCAN single point with band energies, 4 runs (3 atoms, 792 k-points): from 12 s (bands at 320 k-points) to 19 s (bands at 632 k-points) on 4 vCPUs (Intel Xeon), summing to 60 s.", "r²SCAN single point with band energies (3 atoms, 792 k-points, bands at 1,734 k-points): 8 s on 16 vCPUs (Intel Xeon).", "BoltzTraP2, band interpolation and Boltzmann transport, 3 runs (3 atoms, 4 bands): from 9 s (255 irreducible k-points) to 29 s (1,734 irreducible k-points) on 4 vCPUs (AMD EPYC), summing to 52 s.", "Together these used 9.6 vCPU-minutes."]}}